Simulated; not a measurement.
{"formula": "Nb2PtSe4S2", "space_group": "C2/m", "property": "optical response and colour of a metal", "method": {"name": "r²SCAN+rVV10", "program": "dft", "known_error": "In our tests on 21 metals, its reflectance near 633 nm missed the measured one by 4 percentage points in the median, but by 19 to 28 in copper, TiN and AuAl₂, and in an earlier test by 38 in VN."}, "notes": ["The spectrum is that of independent particles, without local fields or spin–orbit coupling. The free electrons' damping isn't calculated, but taken as 0.1 eV. The transitions between bands are smeared by 0.1 eV, and their lifetimes, which would smooth peaks and dips, are left out.", "A reflectance is a flat surface's at normal incidence, and the colour is that of its mirror reflection in daylight. They and ε are means over polarisations. The film is free-standing and has that mean ε, and the sunlight is AM1.5G. The sphere is far smaller than the wavelength, and a value for a range is a mean over photon energy.", "The lowest plasmon is taken as the first energy at which ε₁ rises through zero with an ε₂ under 2, or under 5 if that zero is sharp. The strongest peak of energy loss can lie far higher. Over 8 eV ε₁ often grazes zero, so the plasmon can be many eV wide, and another zero could have counted. Its energy hasn't been tested against measurement."], "caution": "Some of these results are doubtful; see the notes after them.", "structure": {"cell": {"a": 12.395, "b": 3.343, "c": 10.158, "beta": 115.15}, "sites": [["Pt", "2a", 0, 0, 0], ["Nb", "4i", 0.325, 0, 0.7161], ["Se", "4i", 0.0005, 0, 0.2422], ["Se", "4i", 0.3394, 0, 0.4541], ["S", "4i", 0.2068, 0, 0.1236]], "relaxed_in": "r²SCAN+rVV10", "starting_structure": "a calculated one from the Open Quantum Materials Database"}, "values": {"unscreened_plasma_energy_of_free_electrons_eV": 2.28, "least_unscreened_plasma_energy_over_polarisations_eV": 0.41, "polarisation_of_plasmon_and_onset": "in the direction in which the crystal conducts best", "lowest_plasmon_eV": 21.09, "interband_onset_eV": null, "reflectance_percent": {"450 nm": 37, "550 nm": 35, "633 nm": 35, "650 nm": 34}, "permittivity_at_633_nm": {"ε1": 12, "ε2": 6.9}, "interband_ε2": {"0.5 eV": 14, "0.75 eV": 7.2, "1 eV": 4.1, "1.25 eV": 3.8, "1.5 eV": 6.3, "2 eV": 7.1, "3 eV": 11, "5 eV": 11}, "colour_CIELAB": {"L*": 66, "a*": 1, "b*": -2, "C*": 2}, "sunlight_absorbed_by_an_opaque_piece_percent": 63, "daylight_through_a_10_nm_film_percent": 42, "width_of_hyperbolic_range_eV": 0.24, "absorption_of_a_small_sphere_in_water_um2_per_um3": {"400 to 700 nm": 7.9, "700 to 1350 nm": 5.1}, "mean_interband_ε2_from_800_to_2500_nm": 6.5}, "ground_state": {"method": "r²SCAN+rVV10", "program": "dft", "energy_above_hull_meV_per_atom": 21, "magnetic_order": "none"}, "notes_on_the_results": {"notes": ["The free electrons' plasma energy is 2.28 eV (3.8 along b, 1.1 nearly perpendicular to the ab plane and 0.4 at 5° from a). The plasmon is given for light polarised in the direction in which the crystal conducts best. That polarisation's ε₁ first rises through zero at 1.24 eV, but with an ε₂ of 6.2 that is too damped to count as a plasmon. The lowest zero that is sharp, or has little loss, is the plasmon at 21.09 eV.", "Up to 8 eV, the mean ε₂ of the transitions between bands has local peaks of 15 at 0.6 eV and 13 at 4.2 eV. For light polarised in the direction in which the crystal conducts best, the ε₂ of the transitions between bands is already over 1 at 0.3 eV, the lowest energy that is looked at, so no onset is given. A clear window, in which it stays under 1 just above the plasmon, is looked for only where the plasmon lies under 5 eV.", "At 633 nm, by axis, ε is 6.7 + 7.4i along b, 12 + 2.9i along a and 17 + 10i perpendicular to the ab plane. Depending on the polarisation, the reflectance runs from 31 to 42%, a contrast of 11 points.", "Between 0.5 and 5 eV, a small sphere of it in water absorbs with its most prominent peak at 1.16 eV, where its cross-section for each volume is 6.6 μm² per μm³ and ε is −2.0 + 6.5i for the polarisation that absorbs most. By 5 eV that cross-section has risen further, to 41. The sphere's plasmon needs ε₁ near −3.5 and a small ε₂.", "From 0.66 eV to 0.90 eV the crystal is hyperbolic: ε₁ is negative for one polarisation and positive for another, and in both larger in size than ε₂. The loss matters least at 0.76 eV, where ε is −20 + 17i along b and 10 + 1.6i at 31° from a. Its lower end is set by the negative ε₁, and just beyond it ε is −27 + 28i along b. Its upper end is set by the negative ε₁, and just beyond it ε is −11 + 11i along b.", "Local fields would change ε most for light polarised perpendicular to its layers. Its free electrons move almost only along one direction. Such a metal often opens a gap by a Peierls distortion, which needs a larger cell or less symmetry than the relaxation allows."]}, "run_times": {"this_property": ["r²SCAN+rVV10 single point with independent-particle optics (9 atoms, 400 k-points, 131 bands, k·p interpolation between the k-points): 44 s on 16 vCPUs (AMD EPYC)."]}}